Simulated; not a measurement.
{"what": "the O 1s and Si 2p XPS lines at a defect", "defect": "a dangling bond on Si, backed by two O and one Si", "passivant": "OH", "place": "1.4 Å into the amorphous SiO₂ from interface 1, Si(110) under SiO₂", "stack": "SiO₂ on Si(110)", "series": ["XPS lines: one dangling bond's passivants (at H123, a dangling bond on Si, backed by two O and one Si) in a stack of SiO₂ on Si(110), by the passivant", "XPS lines: OH on the dangling bonds in a stack of SiO₂ on Si(110)"], "model": "The clean cell has 231 atoms and is 10.9 × 11.5 Å in the plane. It repeats 19 Å of Si and 12 Å of amorphous SiO₂, with no vacuum. In the plane the Si has r²SCAN's lattice constant (a = 5.444 Å). The film is one small, fully bonded network of about 2.3 g/cm³, which stands in for the glass. The channel's atoms with one, two and three bonds to O number 10, 1 and 0 at interface 1, and 10, 0 and 0 at interface 2. The cell is one of 48 networks that were annealed by switching bonds under a model of springs, with six H atoms on chosen sorts of site. The learned potential PET-MAD relaxed the lowest, and r²SCAN chose among eight for a low energy, a clean gap, a small field in the channel and a usual density. The cell was aged until 47 anneals and pushes with PET-MAD proposed nothing that r²SCAN put 0.01 eV lower. r²SCAN then relaxed its atoms and its period. A real interface has many local structures, and this is only one.", "method": "XPS binding energies by ΔSCF in VASP 6.6.1, with plane waves to 420 eV and PAW potentials, in the screened hybrid HSE06, the meta-GGA r²SCAN and the GGA PBEsol, each self-consistent. A binding energy is the total energy with one core electron taken from one atom, less the ground state's, with the atoms held. The valence electrons relax about the hole. The hole is spherical and has no spin, and the other core electrons are frozen, so there are no multiplets, spin–orbit splittings, satellites or widths. The structures were relaxed beforehand in our DFT code's HSE06. The runs have the one k-point (¼, ¼, ¼). The electron leaves the cell, and the hole's periodic images are removed by this study's own solution of Komsa and Pasquarello's model, with the layers' calculated optical permittivities. That leaves a lone hole at its nearest interface, with the thick layer on each side going on for ever, and with any layer of under 8.5 Å between them as it is. No layer has free carriers. The defect has the lowest form that a search found near its site, from starts that were built by rule or proposed by learned potentials. It's named as it was built, and its bonds show what it became. Only a few of the added and near atoms have a hole. Most near ones were picked for a bond to an added atom or for the largest change of their potential in our DFT code, so they aren't typical. Each charge has the spin that a search for lower electronic states found in our DFT code, and keeps it with the hole. Of the charges that stayed at the defect, those given are up to three that HSE06 has lowest as the Fermi level crosses the gap of Si, with the one at its top, and the neutral one of a bare O vacancy. None under −4 was tried, and those over +4 only for some impurities and added protons. The defect's own images are removed by that model too, with static permittivities, and its cell is lined up with the clean stack at the far atoms. The PAW files are H, O and Si_GW. VASP's warning from BRMIX comes once, as a charged cell's run starts from neutral atoms' densities, and is harmless there. Where mixing didn't settle, a run went on by direct minimisation, and any error from FEXCP is that first try's.", "known_errors": "Against measurements, this study's HSE06 values (r²SCAN's at metals) were off on average by 0.32 eV (28.4%) in 55 shifts of atoms at interfaces or defects (with the right sign in 50 of the 51 of 0.3 eV or more), 0.33 eV (12.1%) in 16 shifts between layers (with the right sign in 16 of the 16 of 0.3 eV or more) and 0.42 eV (42% of a typical shift of 1 eV) in 38 lines counted from another element's or from a metal's Fermi level. Our marks are 25% with nine right signs in ten for each of the first two groups, and 0.5 eV for the third. By those, the first misses. Without GeO₂'s values, whose miss led us to change Ge's PAW file, the first group was 0.29 eV (26.6%) off, and the first misses. 49 more measured values have no calculated one. A measured peak's assignment to a bonding is itself often inferred, and some were measured on another shell, as Ga's and Ge's 3d. Of the shifts in the first two groups, O's 12 were 0.50 eV (32.1%) off; Si's 36 were 0.20 eV (10.8%) off. As a test of the frozen core, HSE06's shifts between gas molecules were set against all-electron ΔSCF in PySCF: O 1s was, on average over 15 shifts, 0.02 eV (1%) off; Si 2p was, on average over 5 shifts, 0.26 eV (12%) too large. In r²SCAN, a cell of twice the area moved six shifts in three clean stacks by up to 0.04 eV (4% of a shift of 1 eV), and a 4 × 4 mesh of k-points by up to 0.01. A shift between two layers includes this model's interface dipole. Its error can only be judged from the band offsets, which have the functional's own error too. In our DFT code's HSE06 its barrier for holes from Si into amorphous SiO₂, as a mean over its interfaces, is 0.91 eV (20%) under the median of 4 laboratories' measurements. Over this study's defects the size checks average 0.02, 0.03 and 0.07 eV at charges 0, ±1 and ±2 (about 9, 3 and 6% of the initial-state changes), though far-reaching forms have none. At ±3 and ±4, where few have one, the correction for the defect's images averages 0.4 eV (25%). No higher charge has one, so those are the least sure. ", "conventions": "A shift is positive where the binding energy is higher, and counts from a layer's mean line in the clean stack: O 1s from that of the amorphous SiO₂ and Si 2p from that of the Si. A mean line is that of the layer's regular inner atoms, with their mean initial state and the mean screening of up to three of them. A shift's initial-state part is that of the core's Kohn–Sham level in the ground state, and its final-state part is the rest, which comes from how the hole is screened. Each binding energy is calculated as a difference from the same line in a gas, and put on an absolute scale by the measured O 1s at 539.9 eV in H₂O (as given in Huang, J. Chem. Theory Comput., 20, 7990, 2024) and Si 2p at 107.3 eV in SiH₄ (as given in Ozaki, arXiv:1607.05544, 2016). A shift uses no measured value. The valence edge of Si is its bulk's, at the layer's middle in the clean stack, in each functional's own bands, and a crystal's includes spin–orbit coupling. Its distance from this cell's last filled level is our DFT code's, with r²SCAN's for PBEsol. A measurement from the Fermi level is higher by that level's height over the edge. An IAO charge is an atom's charge in our DFT code's intrinsic atomic orbitals, in HSE06, without the hole. Atoms keep their numbers in the clean stack. A depth counts from the plane that divides two layers, which an interface's own atoms can lie on either side of. Both interfaces are Si(110) under SiO₂. Added atoms follow the last. A change is an atom's binding energy with the defect, less its own in the clean stack. Places in Å count from the defect's centre, with z across the layers.", "mean_lines_of_the_clean_stack": [{"line": "Si 2p", "layer": "Si", "inner_atoms": 72, "of_which_a_hole_counts_in_the_mean": 1, "shift_eV": "the zero", "Si 2p binding energy from the valence edge of Si, eV": {"HSE06": 99.14, "r²SCAN": 99.28, "PBEsol": 99.59}, "standard_deviation_of_their_initial_state_shifts_in_PBEsol_eV": 0.04, "slope_of_the_layer's_initial_state_shifts_along_z_in_PBEsol_eV_per_nm": 0.02, "part of the line that is screening by the other layers, in the continuum model, eV": 0.02}, {"line": "Si 2p", "layer": "amorphous SiO₂", "inner_atoms": 17, "of_which_a_hole_counts_in_the_mean": 3, "shift_eV": {"HSE06": 3.9, "r²SCAN": 4.02, "PBEsol": 3.65}, "Si 2p binding energy from the valence edge of Si, eV": {"HSE06": 103.04, "r²SCAN": 103.3, "PBEsol": 103.24}, "standard_deviation_of_their_initial_state_shifts_in_PBEsol_eV": 0.13, "slope_of_the_layer's_initial_state_shifts_along_z_in_PBEsol_eV_per_nm": 0.04, "part of the line that is screening by the other layers, in the continuum model, eV": -0.26}, {"line": "O 1s", "layer": "amorphous SiO₂", "inner_atoms": 34, "of_which_a_hole_counts_in_the_mean": 3, "shift_eV": "the zero", "O 1s binding energy from the valence edge of Si, eV": {"HSE06": 532.06, "r²SCAN": 532.38, "PBEsol": 532.55}, "standard_deviation_of_their_initial_state_shifts_in_PBEsol_eV": 0.11, "slope_of_the_layer's_initial_state_shifts_along_z_in_PBEsol_eV_per_nm": 0.04, "part of the line that is screening by the other layers, in the continuum model, eV": -0.22}], "the_same_atoms_in_the_clean_stack": [{"atom": "Si122", "place": "1.4 Å into the amorphous SiO₂ from interface 1", "bonds_angstrom": {"H123": 1.473, "O228": 1.619, "O189": 1.627, "Si113": 2.337}, "iao_charge": 1.2, "Si 2p shift, eV": {"HSE06": 1.9, "r²SCAN": 1.99, "PBEsol": 1.74}, "parts_of_PBEsol's_shift_eV": {"initial_state": 0.55, "final_state": 1.19}}, {"atom": "O205", "place": "0.2 Å into the amorphous SiO₂ from interface 1", "bonds_angstrom": {"Si137": 1.62, "Si117": 1.654}, "bond_angles_degrees": [136], "iao_charge": -0.91, "O 1s shift, eV": {"HSE06": -1.09, "r²SCAN": -1.09, "PBEsol": -1.1}, "parts_of_PBEsol's_shift_eV": {"initial_state": -0.01, "final_state": -1.09}}], "with_the_defect": [{"charge": "0", "net_spin_moment_mu_B": 0, "Fermi levels at which our DFT code's HSE06 has it lowest of the charges that stayed at the defect, in eV over the valence edge of Si where that layer comes nearest, in a gap of 1.13 eV": [0.0, 1.13], "place": "1.6 Å into the amorphous SiO₂ from interface 1", "new_bonds_angstrom": {"Si122–O232": 1.63, "O232–H233": 0.96}, "atoms_with_a_hole": [{"atom": "O232", "which": "added", "place": "1.9 Å into the amorphous SiO₂ from interface 1", "bonds_angstrom": {"H233": 0.963, "Si122": 1.629}, "bond_angles_degrees": [113], "iao_charge": -0.83, "O 1s shift, eV": {"HSE06": -0.57, "r²SCAN": -0.56, "PBEsol": -0.61}, "parts_of_PBEsol's_shift_eV": {"initial_state": -0.2, "final_state": -0.41}}, {"atom": "Si122", "which": "bonded to the added O", "place": "1.3 Å into the amorphous SiO₂ from interface 1", "bonds_angstrom": {"O228": 1.611, "O189": 1.623, "O232": 1.629, "Si113": 2.319}, "iao_charge": 1.5, "Si 2p shift, eV": {"HSE06": 2.31, "r²SCAN": 2.39, "PBEsol": 2.11}, "parts_of_PBEsol's_shift_eV": {"initial_state": 0.78, "final_state": 1.33}, "change_eV": {"HSE06": 0.4, "r²SCAN": 0.4, "PBEsol": 0.37}, "parts_of_PBEsol's_change_eV": {"initial_state": 0.23, "final_state": 0.14}}, {"atom": "O205", "which": "2.9 Å from the defect's centre", "place": "0.3 Å into the amorphous SiO₂ from interface 1", "bonds_angstrom": {"Si137": 1.633, "Si117": 1.669}, "bond_angles_degrees": [134], "iao_charge": -0.91, "O 1s shift, eV": {"HSE06": -0.9, "r²SCAN": -0.89, "PBEsol": -0.9}, "parts_of_PBEsol's_shift_eV": {"initial_state": 0.23, "final_state": -1.13}, "change_eV": {"HSE06": 0.19, "r²SCAN": 0.2, "PBEsol": 0.19}, "parts_of_PBEsol's_change_eV": {"initial_state": 0.24, "final_state": -0.05}}], "near_atoms_angstrom": {"O232": [-0.34, 0.26, 0.28], "H233": [-0.82, -0.54, 0.06], "Si122": [1.17, 0.28, -0.34], "O189": [1.96, -1.04, 0.17], "O228": [1.85, 1.65, 0.18], "Si113": [0.67, 0.35, -2.6], "O205": [-1.36, -2.09, -1.4], "O202": [-0.85, -1.53, 2.3], "O193": [-1.53, 2.53, -1.28], "Si117": [-0.5, -1.69, -2.77], "Si130": [-1.91, -0.37, 2.74], "O175": [-3.01, -0.43, 1.53], "O163": [-1.6, 1.22, 2.93], "Si157": [2.79, -2.31, -0.37], "O166": [-1.77, -3.48, 0.71], "O207": [-3.36, 2.06, 0.52], "Si142": [-3.9, 0.54, 0.56], "Si154": [2.6, 3.02, -0.21], "Si159": [-1.34, -3.07, 2.19], "O176": [-3.94, 0.02, -0.96], "Si137": [-2.04, -3.47, -0.85]}, "PBEsol's initial-state changes of the near atoms' lines, with no hole, eV": {"Si122 2p": 0.23, "O189 1s": 0.0, "O228 1s": 0.05, "Si113 2p": 0.0, "O205 1s": 0.24, "O202 1s": -0.04, "O193 1s": -0.09, "Si117 2p": 0.07, "Si130 2p": 0.01, "O175 1s": 0.01, "O163 1s": -0.09, "Si157 2p": 0.01, "O166 1s": 0.05, "O207 1s": -0.04, "Si142 2p": 0.0, "Si154 2p": 0.03, "Si159 2p": -0.01, "O176 1s": 0.01, "Si137 2p": 0.11}}], "agreement_of_the_functionals_on_the_changes": {"margin": 0.1, "all methods": {"on_each_atom's_sign": {"agree": 2, "disagree": 0}, "on_each_pair's_order": {"agree": 1, "disagree": 0}}, "r²SCAN against HSE06": {"on_each_atom's_sign": {"agree": 2, "disagree": 0}, "on_each_pair's_order": {"agree": 1, "disagree": 0}, "mean_difference": 0.005, "mean_absolute_difference_as_percent_of_the_mean_size": 1.7, "mean_absolute_difference_in_changes_between_atoms_as_percent_of_their_mean_size": 4.8}, "PBEsol against HSE06": {"on_each_atom's_sign": {"agree": 2, "disagree": 0}, "on_each_pair's_order": {"agree": 1, "disagree": 0}, "mean_difference": -0.015, "mean_absolute_difference_as_percent_of_the_mean_size": 5.1, "mean_absolute_difference_in_changes_between_atoms_as_percent_of_their_mean_size": 14.3}}, "median minutes for one hole on 32 CPUs, with each functional starting from the last one's orbitals": {"PBEsol": 3.0, "r²SCAN": 3.8, "HSE06": 12.7}, "run_times": ["single points of the ground state in VASP, in PBEsol, then r²SCAN, then HSE06, 2 runs (231 to 232 atoms): 1,434 to 2,506 s each on 32 vCPUs (AMD EPYC).", "single points with a core hole in VASP, in PBEsol, then r²SCAN, then HSE06, 12 runs (231 to 232 atoms): 803 to 1,592 s each on 32 vCPUs (AMD EPYC, Intel Xeon)."]}